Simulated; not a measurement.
{"formula": "CsGaCr2O8", "space_group": "P-3m1", "property": "electric field gradients and quadrupole couplings", "method": {"name": "r²SCAN", "program": "dft", "known_error": "In our tests on 74 crystals, 83 quadrupole couplings of various elements lay typically 10% from the measured ones, and within 25% four times in five, though small ones can be far off."}, "notes": ["The gradients are for atoms at rest. Vzz is the tensor's principal value of largest size. A coupling is the size of eQVzz/h, for the isotope's tabulated quadrupole moment Q (Stone, IAEA, INDC(NDS)-0833, 2021). A site's number counts its element's sites in the structure's order.", "The remaining notes are on the crystal's structure and ground state.", "In a chromate or an alkali metal's vanadate, the gap in r²SCAN can be too wide, as four were by 15 to 23% in our tests."], "caution": "The crystal's structure or ground state is in some doubt; see the notes after the results.", "values": {"sites": {"Cs": {"Vzz_1e21_V_per_m2": -1.97, "asymmetry": 0.0, "isotope": "133Cs", "quadrupole_coupling_size_MHz": 0.163, "highest_NQR_line_MHz": 0.035}, "Ga": {"Vzz_1e21_V_per_m2": -0.28, "asymmetry": 0.0, "Vzz_axis": "along c", "isotope": "69Ga", "quadrupole_coupling_size_MHz": 1.15, "highest_NQR_line_MHz": 0.576}, "Cr": {"Vzz_1e21_V_per_m2": 0.029, "asymmetry": 0.0, "isotope": "53Cr", "quadrupole_coupling_size_MHz": 0.106, "highest_NQR_line_MHz": 0.053}, "O1": {"Vzz_1e21_V_per_m2": 3.2, "asymmetry": 0.0, "isotope": "17O", "quadrupole_coupling_size_MHz": 1.98, "highest_NQR_line_MHz": 0.595}, "O2": {"Vzz_1e21_V_per_m2": 6.34, "asymmetry": 0.32, "isotope": "17O", "quadrupole_coupling_size_MHz": 3.93, "highest_NQR_line_MHz": 1.16}}}, "structure": {"cell": {"a": 5.42, "c": 8.063}, "sites": [["Cs", "1a", 0, 0, 0], ["Ga", "1b", 0, 0, 0.5], ["Cr", "2d", "1/3", "2/3", 0.2923], ["O", "2d", "1/3", "2/3", 0.0939], ["O", "6i", 0.1664, 0.8336, 0.3558]], "relaxed_in": "r²SCAN", "starting_structure": "a guess, made by putting other elements into a known structure and scaling its cell"}, "ground_state": {"method": "r²SCAN", "program": "dft", "energy_above_hull_meV_per_atom": 8, "magnetic_order": "none"}, "notes_on_the_results": {"notes": ["By Löwdin's projections, Ga's p orbital along the axis of Vzz holds 0.43 electrons, and the two across it 0.41 each on average. These counts move charge from anions to cations, so they compare only between sites with like neighbours, and to about 0.03 electron. In our tests an imbalance of under 0.2 electron followed the gradient poorly.", "The remaining notes are on the crystal's structure and ground state.", "The crystal's relaxation moved far from the starting structure.", "The crystal lies 8 meV per atom above another structure of this formula, one from Alexandria in space group P-3."]}, "run_times": {"this_property": ["r²SCAN single point with electric field gradients (12 atoms, 240 k-points): 17 s on 4 vCPUs (Intel Xeon).", "r²SCAN single point (12 atoms, 240 k-points): 22 s on 4 vCPUs (Intel Xeon).", "Together these used 2.6 vCPU-minutes."]}}